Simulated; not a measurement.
{"formula": "Ba4Te3", "space_group": "R-3m", "property": "relaxed structure and formation energy", "method": {"name": "r²SCAN+rVV10", "program": "dft", "known_error": "On layered crystals in our tests, it missed measured formation enthalpies by 0.08 eV per atom and volumes by 1.9% on average. Its competing phases and elements may have used any of our builds. Put on one zero, their energies agreed within 0.13 meV per atom in nine of ten, but about one magnetic run in fifty ended in another state."}, "notes": ["A learned potential took the relaxation's first steps, and DFT finished it. No distortion of lower symmetry was looked for, except any that an order of spins or orbitals brings, so the crystal may be unstable against one.", "The states at the Fermi level are averaged over about 0.1 eV.", "A label such as Ba1 counts that element's sites, in the structure's order.", "The formation energy is relative to bcc Ba and trigonal Te."], "structure": {"cell": {"a": 4.9, "c": 48.649}, "sites": [["Ba", "6c", 0, 0, 0.1256], ["Ba", "6c", 0, 0, 0.375], ["Te", "3a", 0, 0, 0], ["Te", "6c", 0, 0, 0.2489]], "relaxed_in": "r²SCAN+rVV10", "before_relaxation": {"source": "a calculated one from the Alexandria database", "space_group": "R-3m", "cell": {"a": 4.951, "c": 48.757}, "sites": [["Ba", "6c", 0, 0, 0.1257], ["Ba", "6c", 0, 0, 0.3749], ["Te", "3a", 0, 0, 0], ["Te", "6c", 0, 0, 0.2483]]}}, "values": {"formation_energy_eV_per_atom": -1.765, "cohesive_energy_eV_per_atom": 4.11, "band_gap_eV": 0.0, "states_at_fermi_level_per_eV_per_atom": 0.26, "unenhanced_sommerfeld_coefficient_mJ_per_K2_per_mol_of_atoms": 0.62, "density_g_per_cm3": 4.59, "volume_Å3_per_atom": 48.18, "magnetic_order": "antiferromagnetic", "kind_of_order_is_decided_in_this_method": false, "net_moment_μB_per_formula_unit": 0.0, "formation_energy_with_spin_orbit_eV_per_atom": -1.76, "band_gap_with_spin_orbit_eV": 0.0, "states_at_fermi_level_with_spin_orbit_per_eV_per_atom": 0.26, "dimensions_of_bonding": 2, "is_polar": false, "nearest_neighbours_Å": {"Ba–Te": 3.47}, "neighbours": {"Ba1": "3 Te at 3.47 Å [BaTe₃, with angles of 90°]", "Ba2": "6 Te (3 at 3.48 and 3 at 3.51 Å) [BaTe₆ octahedron]", "Te1": "6 Ba at 3.48 Å", "Te2": "6 Ba (3 at 3.47 and 3 at 3.51 Å)"}, "energy_above_hull_meV_per_atom": null}, "notes_on_the_results": {"notes": ["The energy above the hull has no value, since the competing phases weren't searched for spins that no one atom holds, which could lower them too. Nor were the elements, so the formation energy may be too low. The crystal's state without spin lies at least 53 meV per atom above the hull, by our list of measured and predicted phases in the same method, and perhaps much more.", "The values with spin–orbit coupling rest on a further run, with no atom moved and the spins started along c. All the others leave it out. The coupling's change in the states at the Fermi level is only rough, above all near a band's edge, since its tetrahedra aren't corrected for the bands' curvature.", "Through its 3 Te, Ba1 shares edges with 3 Ba, and corners with 9 Ba (Ba–Te–Ba 90 to 179°). Through its 6 Te, Ba2 shares edges with 12 Ba, and corners with 6 Ba (Ba–Te–Ba 179 to 180°).", "The strongest bonds, judged by their lengths, form layers, and the shortest contact between those is Ba–Ba at 4.89 Å.", "The magnetic order is undecided, since the lowest states are too close to rank with confidence. The spin density's absolute value adds up to 0.69 μB per formula unit, and the moments within atomic spheres, without their signs, to 0.02. Before it's relaxed, this state lies 7.0 meV per atom below the one without spin. Another pattern of the spins is too close in energy to rank, so the pattern is in doubt, and with it the bands near the Fermi level. DFT often gives a metal weak moments that the real one lacks, so this one's may not be real.", "The lowest ferrimagnetic state lies 0.3 meV per atom above this one, with the full k-points and before either is relaxed.", "It has no gap, as the valence and conduction bands overlap, by at least 0.42 eV.", "With spin–orbit coupling it has no gap, as the valence and conduction bands overlap by at least 0.39 eV. Without it there is none, as they overlap by at least 0.42 eV. The two overlaps come from different k-points, so a change in them needn't all be the coupling's.", "A listed phase of this formula and space group, which may be the crystal itself, relaxes to a magnetic state that is too close in energy to rank, so the kind of order isn't decided."]}, "run_times": {"relaxation_and_ground_state": ["The learned potential PET-MAD, first guess at the structure, which DFT may not use (7 atoms): 10 s on 4 vCPUs (Intel Xeon).", "r²SCAN+rVV10 single point, 6 runs (7 atoms): from 7 s (98 k-points, light settings) to 41 s (98 k-points, spin-polarised, light settings) on 4 vCPUs (AMD EPYC), summing to 1.8 min.", "r²SCAN+rVV10 single point, 3 runs (14 atoms, spin-polarised, light settings): from 12 s (49 k-points) to 21 s (64 k-points) on 16 vCPUs (AMD EPYC), summing to 51 s.", "r²SCAN+rVV10 relaxation, 2 runs (7 atoms, 5 steps): 11 s (256 k-points) and 17 s (128 k-points, spin-polarised) on 16 vCPUs (AMD EPYC).", "r²SCAN+rVV10 single point, 18 runs: from 16 s (7 atoms, 128 k-points, light settings) to 11 min (14 atoms, 196 k-points, spin-polarised) on 4 vCPUs (Intel Xeon), summing to 32 min.", "r²SCAN+rVV10 relaxation (14 atoms, 196 k-points, spin-polarised, 4 steps): 33 s on 16 vCPUs (Intel Xeon).", "r²SCAN+rVV10 single point with band energies (14 atoms, 196 k-points, bands at 55 k-points, spin-polarised): 67 s on 16 vCPUs (Intel Xeon).", "r²SCAN+rVV10 single point with band energies, 2 runs (14 atoms, 196 k-points, spin-polarised): 3.6 min (bands at 24 k-points) and 3.9 min (bands at 43 k-points) on 4 vCPUs (Intel Xeon).", "r²SCAN+rVV10 single point with density of states (14 atoms, 49 k-points, 392-point k-mesh for the density of states, spin-polarised): 2.7 min on 4 vCPUs (Intel Xeon).", "r²SCAN+rVV10+SOC single point with density of states (14 atoms, 49 k-points, 392-point k-mesh for the density of states): 10 min on 16 vCPUs (Intel Xeon).", "r²SCAN+rVV10+SOC single point with band energies (14 atoms, 49 k-points, bands at 9 k-points): 29 min on 4 vCPUs (Intel Xeon).", "Together these used 8.5 vCPU-hours."]}}